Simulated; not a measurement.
{"formula": "RbLiMoO4", "space_group": "Cc", "property": "Seebeck coefficient against doping and temperature", "of": {"carriers": "electrons"}, "method": {"name": "Boltzmann equation at a constant relaxation time, on HSE06's bands with spin–orbit coupling, as our own script fitted them to its levels and r²SCAN's", "program": "The DFT code and BoltzTraP2 26.3.1", "known_error": "In our only tests with gaps over 1 eV in r²SCAN, on three oxides and TiCoSb, whose gaps reach 2.2 eV, it fell short of all 14 measured coefficients, typically by a third. Our checks add no k-points between the lines that a note describes, so a value can occasionally be off by several times what they show, above all where many bands cross near an edge, as in a supercell."}, "notes": ["Each mass is that of one parabolic band with as many electrons and the same conductivity or Seebeck coefficient.", "The values without an axis are for grains of all orientations side by side. In so low a symmetry the axes are the conductivity's principal ones, which are found anew at each doping and temperature.", "While one sign of carrier conducts, the coefficient depends on how the relaxation time changes with energy, and not on its length. The second set of values has scattering in proportion to the density of states, which in doped crystals missed measurements by more, nearly always falling short, and sometimes had the wrong sign.", "Doping only moves the Fermi level in the static crystal's bands, which is crude at 10²¹ per cm³. Phonon drag and polarons are left out, and whether the crystal can be so doped or so heated isn't calculated.", "The remaining notes are on the crystal's structure and ground state.", "In a wide-gap oxide of Ti, V, Nb, Ta, Mo or W, the gap in r²SCAN is typically 0 to 15% below the measured edge of absorption, by our tests."], "caution": "Some of these results are doubtful; see the notes after them.", "values": {"net_doping_per_cm3": [1e+18, 1e+19, 1e+20, 1e+21], "seebeck_coefficient_microvolt_per_K": {"300 K": [-771, -573, -374, -176], "600 K": [-818, -620, -421, -222], "900 K": [-846, -648, -449, -250]}, "seebeck_coefficient_with_scattering_by_density_of_states_microvolt_per_K": {"300 K": [-740, -542, -345, -157], "600 K": [-805, -606, -408, -210], "900 K": [-850, -652, -453, -256]}, "seebeck_coefficient_by_axis_microvolt_per_K": {"best conducting": {"300 K": [-777, -578, -380, -184], "600 K": [-822, -624, -425, -225], "900 K": [-848, -649, -451, -251]}, "second": {"300 K": [-751, -552, -354, -154], "600 K": [-810, -612, -414, -216], "900 K": [-847, -649, -450, -252]}, "third": {"300 K": [-784, -585, -386, -180], "600 K": [-818, -620, -421, -220], "900 K": [-842, -644, -445, -245]}}, "conductivity_over_relaxation_time_1e18_per_ohm_m_s": {"300 K": [0.0035, 0.035, 0.34, 3.1], "600 K": [0.002, 0.02, 0.2, 1.9], "900 K": [0.0014, 0.014, 0.14, 1.3]}, "conductivity_over_relaxation_time_by_axis_1e18_per_ohm_m_s": {"best conducting": {"300 K": [0.0054, 0.054, 0.53, 4.9], "600 K": [0.0033, 0.033, 0.32, 3.0], "900 K": [0.0022, 0.022, 0.22, 2.1]}, "second": {"300 K": [0.0028, 0.028, 0.28, 2.4], "600 K": [0.0015, 0.015, 0.14, 1.3], "900 K": [0.00097, 0.0097, 0.096, 0.9]}, "third": {"300 K": [0.0022, 0.022, 0.22, 2.1], "600 K": [0.0014, 0.014, 0.14, 1.3], "900 K": [0.00091, 0.0091, 0.091, 0.85]}}, "fermi_level_above_the_conduction_band_bottom_eV": {"300 K": [-0.18, -0.12, -0.06, 0.01], "600 K": [-0.41, -0.29, -0.18, -0.05], "900 K": [-0.66, -0.49, -0.31, -0.12]}, "conductivity_mass_in_electron_masses": {"300 K": [8.1, 8.1, 8.2, 9.0], "600 K": [14, 14, 14, 15], "900 K": [21, 21, 21, 22]}, "seebeck_mass_in_electron_masses": {"300 K": [8.6, 8.6, 8.5, 7.8], "600 K": [6.2, 6.2, 6.1, 5.8], "900 K": [5.1, 5.1, 5.1, 4.9]}, "highest_power_factor_over_relaxation_time_1e10_W_per_m_K2_s": {"300 K": 9.7, "600 K": 9.2, "900 K": 8.0}, "doping_at_that_power_factor_per_cm3": {"300 K": 9e+20, "600 K": 1e+21, "900 K": 1e+21}, "seebeck_coefficient_at_that_power_factor_microvolt_per_K": {"300 K": -189, "600 K": -222, "900 K": -250}, "gap_of_these_bands_eV": 6.13}, "structure": {"cell": {"a": 9.717, "b": 5.668, "c": 10.034, "beta": 111.07}, "sites": [["Rb", "4a", 0, 0.2187, 0], ["Li", "4a", 0.1194, 0.2407, 0.3708], ["Mo", "4a", 0.2444, 0.2499, 0.7468], ["O", "4a", 0.1152, 0.0594, 0.7783], ["O", "4a", 0.2022, 0.4546, 0.2739], ["O", "4a", 0.236, 0.2118, 0.5693], ["O", "4a", 0.4243, 0.1851, 0.8661]], "relaxed_in": "r²SCAN", "starting_structure": "a calculated one from the Materials Project"}, "ground_state": {"method": "r²SCAN", "program": "dft", "energy_above_hull_meV_per_atom": 0, "magnetic_order": "none"}, "notes_on_the_results": {"notes": ["The electrons are so heavy that they may hop rather than move in bands, which the calculation assumes.", "The bands are r²SCAN's, corrected by a fit to HSE06's own levels at 43 k-points. Near the edges the fit misses a point that is left out of it by about 1 meV, on average.", "The bands have a gap of 6.13 eV, against a gap of 5.04 eV in r²SCAN with spin–orbit coupling.", "Within 0.3 eV of their bottom, the conduction bands have minima at the zone-boundary point k = (0.5, 0.5, −0.5) (one valley), at Γ (one valley, 0.03 eV higher), at a point near k = (0.5, 0.29, 0.02) (2 valleys, in one spin–orbit branch, 0.12 eV higher), at the zone-boundary point k = (0.5, 0.5, −0.5) (one valley, in one spin–orbit branch, 0.13 eV higher) and further off at other points. Here k is in the reciprocal axes of the conventional cell. Valleys with a barrier of under 15 meV between them count as one. Where the coupling parts the spins, a valley that is named for a point may lie beside it. Where two bands cross, the interpolation can make the crossing look like a valley.", "The sums count the calculated bands' states within 1.2 eV of the band edges, with BoltzTraP2's limit on the Fermi function's argument (fd._FD_XMAX) set to 60. For the second set, our script finds the mean squared velocity at each energy in bins of 0.005 meV, on up to eight randomly shifted k-meshes.", "BoltzTraP2 interpolated the bands from 966 k-points that symmetry leaves distinct, and misses further points near the edges by about 1 meV. The crystal's lattice planes lie up to 9.4 Å apart, so each k-point near a band edge was put on a line of 16 across the zone, at right angles to those planes. As a check, the sums were repeated with lines of half as many, and with a Fourier series that is smoother from one line to the next, each time with other random shifts. That changes the given tables of Seebeck coefficients and conductivities by 2% or less, with a coefficient's size taken as at least 86 μV/K and at most 500.", "The highest power factor is sought among the dopings of 10¹⁷ to 10²¹ per cm³ that give the coefficient the carriers' own sign, and leave the Fermi level within 0.5 eV of the gap. At 600 and 900 K it is still rising at one of those limits."]}, "run_times": {"this_property": ["r²SCAN+SOC single point with band energies, 4 runs (14 atoms, 32 k-points): from 11 s (bands at 6 k-points) to 87 s (bands at 48 k-points) on 16 vCPUs, summing to 2.3 min.", "Gaussian-process model of a hybrid's correction to the bands, 3 runs: 1 to 2 s each on 4 vCPUs (AMD EPYC), summing to 4 s.", "HSE06+SOC single point with band energies, 2 runs (14 atoms, 15 k-points, light settings): 3.7 min (bands at 16 k-points) and 4.5 min (bands at 21 k-points) on 16 vCPUs (Intel Xeon).", "r²SCAN+SOC single point with band energies, 7 runs (14 atoms, 32 k-points): from 47 s to 3.5 min (both of those: bands at 129 k-points) on 16 vCPUs (Intel Xeon), summing to 9.7 min.", "BoltzTraP2, band interpolation and Boltzmann transport, 3 runs (14 atoms, 34 bands): from 59 s (486 irreducible k-points) to 74 s (966 irreducible k-points) on 4 vCPUs (AMD EPYC), summing to 3.3 min.", "BoltzTraP2, band interpolation and search for valleys (14 atoms, 34 bands, 66 irreducible k-points): 3 s on 4 vCPUs (AMD EPYC).", "Together these used 5.6 vCPU-hours."]}}